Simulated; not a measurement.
{"formula": "NaF", "space_group": "Fm-3m", "property": "relaxed structure and ground state", "method": {"name": "r²SCAN+D4", "program": "dft", "in_general": "The crystal is relaxed with density functional theory in a plane-wave PAW code, using r²SCAN+D4, with spin. That is r²SCAN, a meta-GGA functional, with the D4 correction for dispersion forces. DFT starts from a learned potential's guess (PET-MAD or PET-OMat) where that lies near the starting structure, and from the starting structure too where the guess goes far. A few collinear magnetic orders are tried wherever a moment survives, and the relaxation keeps the starting symmetry unless such an order lowers it. All this is at 0 K, for perfectly ordered crystals, without zero-point energy, spin–orbit coupling or a Hubbard U. D4 adds an attraction between pairs of atoms, whose strength goes by their elements, their numbers of neighbours and their estimated charges, and a term for triples. For many elements the pairs' strength can change abruptly with the number of neighbours, which put steps of up to 40 meV per atom in the energies of their measured crystals as we scaled the cells. Such steps turned up with Be, Na, Mg, K, Ca, Cr, Mn, Fe, Co, Ni, Rb, Sr, Tc, Ru, Pd, In, Sn, Cs, Ba, Eu, Re, Os, Tl and Pb, though seldom with some of them. Smaller ones, of up to about 7 meV per atom, also turned up with some of the other elements, most often Mo and W."}, "notes": ["The dispersion term of r²SCAN+D4 can change abruptly with an atom's number of neighbours. As we scaled measured crystals' cells, this put steps of up to 18 meV per atom in the energies of some with Na. We didn't check this crystal or its elements' references for such a step. One could make its cell and energy wrong."], "structure": {"cell": {"a": 4.586}, "sites": [["Na", "4a", 0, 0, 0], ["F", "4b", 0.5, 0.5, 0.5]], "relaxed_in": "r²SCAN+D4", "starting_structure": "a measured one from the Crystallography Open Database", "before_relaxation": {"space_group": "Fm-3m", "cell": {"a": 4.634}, "sites": [["Na", "4a", 0, 0, 0], ["F", "4b", 0.5, 0.5, 0.5]]}}, "values": {"volume_Å3_per_atom": 12.06, "density_g_per_cm3": 2.89, "formation_energy_eV_per_atom": -2.97, "band_gap_eV": 7.31, "least_direct_gap_eV": 7.31, "magnetic_order": "none"}, "measured": ["Measured at 303 K: a = 4.634 Å (Deshpande, Acta Crystallographica, 1961; COD 9007457). The relaxed volume is 3.1% smaller."], "notes_on_the_results": {"notes": ["Relaxed NaF: space group Fm-3m, 2 atoms in the primitive cell, 12.06 Å³ per atom, 2.89 g/cm³", "Neighbours: Na has 6 F at 2.29 Å [NaF₆ octahedron]. F has 6 Na at 2.29 Å. The shortest Na–Na distance is 3.24 Å.", "Formation energy: −2.970 eV per atom, from bcc Na (space group Im-3m) and F₂ molecules.", "Magnetism: no moments survive from a start with parallel spins.", "Band gap (r²SCAN+D4): 7.31 eV, direct, at Γ."]}, "run_times": {"this_calculation": ["r²SCAN+D4 single point, 2 runs (2 atoms): 1 s (7×7×7 k-mesh, spin-polarised) and 1 s (12×12×12 k-mesh) on 4 vCPUs (Intel Xeon).", "r²SCAN+D4 relaxation (2 atoms, 7×7×7 k-mesh, 4 steps): 2 s on 4 vCPUs (Intel Xeon).", "r²SCAN+D4 single point with band energies, 2 runs (2 atoms, 7×7×7 k-mesh): 1 s (bands at 2 k-points) and 2 s (bands at 96 k-points) on 4 vCPUs (Intel Xeon).", "Together these used 28 vCPU-seconds."]}}